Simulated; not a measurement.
{"formula": "CrN", "space_group": "Pmmn", "property": "relaxed structure and ground state", "method": {"name": "PBE", "program": "VASP 6.6.1", "in_general": "The crystal is relaxed with density functional theory in VASP, a plane-wave PAW code, using PBE, a GGA functional, with spin. DFT starts from a learned potential's guess (PET-MAD or PET-OMat) where that lies near the starting structure, and from the starting structure too where the guess goes far. A few collinear magnetic orders are tried wherever a moment survives, and the relaxation keeps the starting symmetry unless such an order lowers it. All this is at 0 K, for perfectly ordered crystals, without zero-point energy, spin–orbit coupling, a Hubbard U or long-range dispersion forces. VASP gives the energies, forces and stresses, and our own optimiser moves the atoms and the cell, with the stress corrected for the finite cutoff."}, "values": {"volume_Å3_per_atom": 8.76, "density_g_per_cm3": 6.25, "formation_energy_eV_per_atom": -0.479, "band_gap_eV": 0.0, "magnetic_order": "antiferromagnetic", "net_spin_moment_μB_per_formula_unit": 0.0, "largest_atomic_spin_moment_μB": 2.05}, "structure": {"origin_choice": 2, "cell": {"a": 2.999, "b": 4.094, "c": 2.856}, "sites": [["Cr", "2a", 0.25, 0.25, 0.2069], ["N", "2b", 0.25, 0.75, 0.2846]], "relaxed_in": "PBE", "starting_structure": "a measured one from the Crystallography Open Database", "before_relaxation": {"space_group": "Fm-3m", "cell": {"a": 4.148}, "sites": [["Cr", "4a", 0, 0, 0], ["N", "4b", 0.5, 0.5, 0.5]]}}, "measured": ["Measured at an unlisted temperature, in space group Fm-3m: a = 4.148 Å (Nolze et al., Mineralogical Magazine, 2006; COD 9016422). The relaxed volume is 1.7% smaller. The relaxed crystal is less symmetric than the measured one: its cell's shape differs by strains of up to 2.8%, and its atoms are displaced by up to 0.12 Å. The measured crystal has half as many atoms in its primitive cell."], "notes_on_the_results": {"notes": ["Relaxed CrN: space group Pmmn, 4 atoms in the primitive cell, 8.76 Å³ per atom, 6.25 g/cm³", "The crystal began in space group Fm-3m with 2 atoms in the primitive cell, and lost some of that symmetry.", "Neighbours: Cr has 6 N (2 at 2.05, 2 at 2.06 and 2 at 2.09 Å) and 12 Cr at 2.80 to 3.04 Å [CrN₆ octahedron, angles 86 to 94°]. N has 6 Cr (2 at 2.05, 2 at 2.06 and 2 at 2.09 Å).", "Formation energy: −0.479 eV per atom, from antiferromagnetic bcc Cr (space group Im-3m) and N₂ molecules.", "Magnetism: antiferromagnetic, with no net moment. Spins are opposed in all of the Cr–Cr pairs at 2.80 Å and in all at 2.86 Å. The spins form (001) layers 1.2 to 1.7 Å apart, two up and two down. In the usual cubic axes of the undistorted crystal, they are (110) layers. The pairs that N bridges at over 140° are Cr–N–Cr at 4.09 Å (168°), all parallel; and Cr–N–Cr at 4.14 Å (179°), all opposed. The moments within atomic spheres, whose radii are about 0.4 of each atom's shortest bond and so grow with it, are Cr ±2.05 μB.", "This is the lowest state found from 19 collinear starts. On the structure relaxed from parallel spins, rougher runs with fewer k-points give the states these energies in meV per Cr, by the share of Cr–Cr pairs that are opposed: 2/3 at 2.93 Å and 1/3 at 4.14 Å, −233; 7/12 at 2.93 Å and half at 4.14 Å, −198; 2/3 at 2.93 Å and none at 4.14 Å, −197; this order (half at 2.93 Å and 2/3 at 4.14 Å), −191; half at 2.93 Å and all at 4.14 Å, −190; parallel, 0. With each relaxed and with the full k-points, this state lies 289 meV per Cr below parallel spins. The order that is lowest in the list ends 52 meV per Cr above this one. The list leaves out further states, from −116 up.", "Band gap (PBE): none, as the valence and conduction bands overlap, by at least 0.41 eV. The density of states at the Fermi level, averaged over about 0.1 eV, is 0.17 per eV per atom."]}, "run_times": {"this_calculation": ["VASP, PBE single point, 28 runs: from 8 s (2 atoms, 7×7×7 k-mesh, spin-polarised, light settings) to 4.5 min (8 atoms, 2,000 k-points, spin-polarised) on 16 vCPUs, summing to 19 min.", "The learned potential PET-OMat, finite-difference Hessian to precondition DFT's relaxation, 11 runs: from 9 s to 11 s (both of those: 8 atoms) on 4 vCPUs (AMD EPYC), summing to 1.8 min.", "VASP, PBE relaxation, 11 runs (spin-polarised): from 56 s (2 atoms, 18×18×18 k-mesh, 3 steps) to 8.2 min (8 atoms, 648 k-points, 3 steps) on 16 vCPUs, summing to 39 min.", "VASP, PBE single point with band energies (8 atoms, 2,000 k-points, bands at 1,164 k-points, spin-polarised): 13 min on 16 vCPUs (AMD EPYC).", "Together these used 19 vCPU-hours."]}}